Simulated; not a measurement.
{"formula": "ZnAlSbTe", "space_group": "R3m", "property": "Seebeck coefficient against doping and temperature", "of": {"carriers": "holes"}, "method": {"name": "Boltzmann equation at a constant relaxation time, on r²SCAN's bands with spin–orbit coupling and without rVV10", "program": "The DFT code and BoltzTraP2 26.3.1"}, "notes": ["BoltzTraP2 interpolated the bands from 260 k-points that symmetry leaves distinct, and misses further points near the edges by about 1 meV.", "Each mass is that of one parabolic band with as many holes and the same conductivity or Seebeck coefficient.", "The values without an axis are for grains of all orientations side by side.", "While one sign of carrier conducts, the coefficient depends on how the relaxation time changes with energy, and not on its length. The second set of values has scattering in proportion to the density of states, which in doped crystals missed measurements by more, nearly always falling short, and sometimes had the wrong sign.", "The highest power factor is sought among the dopings of 10¹⁷ to 10²¹ per cm³ that give the coefficient the carriers' own sign, and leave the Fermi level within 0.5 eV of the gap.", "Doping only moves the Fermi level in the static crystal's bands, which is crude at 10²¹ per cm³. Phonon drag and polarons are left out, and whether the crystal can be so doped or so heated isn't calculated.", "The remaining notes are on the crystal's structure and ground state.", "The gap in r²SCAN+rVV10 is typically 20 to 30% too narrow, by our tests.", "With spin–orbit coupling a gap in r²SCAN+rVV10 is usually too narrow, so it needn't be nearer the real one than the gap without."], "caution": "Some of these results are doubtful; see the notes after them.", "values": {"net_doping_per_cm3": [1e+18, 1e+19, 1e+20, 1e+21], "seebeck_coefficient_microvolt_per_K": {"300 K": [397, 220, 92, 29], "600 K": [526, 333, 163, 56], "900 K": [596, 400, 216, 84]}, "seebeck_coefficient_with_scattering_by_density_of_states_microvolt_per_K": {"300 K": [296, 127, 48, 9], "600 K": [426, 238, 94, 18], "900 K": [501, 307, 136, 30]}, "seebeck_coefficient_by_axis_microvolt_per_K": {"a": {"300 K": [387, 211, 90, 29], "600 K": [519, 326, 160, 56], "900 K": [592, 396, 214, 83]}, "c": {"300 K": [452, 264, 101, 28], "600 K": [553, 356, 172, 56], "900 K": [610, 413, 223, 86]}}, "conductivity_over_relaxation_time_1e18_per_ohm_m_s": {"300 K": [0.073, 0.68, 6.0, 44], "600 K": [0.062, 0.61, 5.7, 43], "900 K": [0.056, 0.56, 5.3, 42]}, "conductivity_over_relaxation_time_by_axis_1e18_per_ohm_m_s": {"a": {"300 K": [0.091, 0.83, 6.7, 49], "600 K": [0.072, 0.7, 6.3, 48], "900 K": [0.063, 0.63, 5.9, 46]}, "c": {"300 K": [0.035, 0.38, 4.5, 35], "600 K": [0.041, 0.42, 4.3, 34], "900 K": [0.041, 0.41, 4.1, 33]}}, "undoped_seebeck_coefficient_microvolt_per_K": {"900 K": -291}, "undoped_seebeck_coefficient_with_scattering_by_density_of_states_microvolt_per_K": {"900 K": -597}, "undoped_seebeck_coefficient_by_axis_microvolt_per_K": {"a": {"900 K": -266}, "c": {"900 K": -360}}, "undoped_conductivity_over_relaxation_time_1e18_per_ohm_m_s": {"900 K": 0.00057}, "undoped_conductivity_over_relaxation_time_by_axis_1e18_per_ohm_m_s": {"a": {"900 K": 0.00063}, "c": {"900 K": 0.00046}}, "undoped_carriers_of_each_sign_per_cm3": {"900 K": 3800000000000000.0}, "fermi_level_below_the_valence_band_top_eV": {"300 K": [-0.05, 0.02, 0.13, 0.43], "600 K": [-0.17, -0.05, 0.11, 0.42], "900 K": [-0.32, -0.14, 0.07, 0.4]}, "conductivity_mass_in_electron_masses": {"300 K": [0.39, 0.41, 0.47, 0.64], "600 K": [0.46, 0.46, 0.5, 0.65], "900 K": [0.5, 0.51, 0.53, 0.67]}, "seebeck_mass_in_electron_masses": {"300 K": [0.47, 0.53, 0.71, 0.95], "600 K": [0.65, 0.66, 0.74, 0.95], "900 K": [0.74, 0.75, 0.79, 0.98]}, "highest_power_factor_over_relaxation_time_1e10_W_per_m_K2_s": {"300 K": 5.1, "600 K": 16, "900 K": 31}, "doping_at_that_power_factor_per_cm3": {"300 K": 8e+19, "600 K": 3e+20, "900 K": 5e+20}, "seebeck_coefficient_at_that_power_factor_microvolt_per_K": {"300 K": 103, "600 K": 108, "900 K": 117}, "gap_of_these_bands_eV": 1.44}, "structure": {"cell": {"a": 4.33, "c": 21.197}, "sites": [["Zn", "3a", 0, 0, 0], ["Al", "3a", 0, 0, 0.4969], ["Sb", "3a", 0, 0, 0.1229], ["Te", "3a", 0, 0, 0.6225]], "relaxed_in": "r²SCAN+rVV10", "starting_structure": "a calculated one from the Alexandria database"}, "ground_state": {"method": "r²SCAN+rVV10", "program": "dft", "energy_above_hull_meV_per_atom": 9, "magnetic_order": "none"}, "notes_on_the_results": {"notes": ["The bands have a gap of 1.44 eV, against a gap of 1.66 eV without spin–orbit coupling.", "Within 0.3 eV of their top, the valence bands have maxima at Γ (one valley) and at Γ (one valley, 0.06 eV lower).", "The undoped values hang on the gap, and the coefficient above all on the assumption that electrons and holes have the same relaxation time. At 900 K they hold only for a perfect crystal, since a real one's defects can outnumber so few carriers. At 300 and 600 K the gap is too wide for the sums to give them."], "on_the_method": {"known_error": "In our only tests with gaps over 1 eV in r²SCAN, on three oxides and TiCoSb, whose gaps reach 2.2 eV, it fell short of all 14 measured coefficients, typically by a third."}}, "run_times": {"this_property": ["r²SCAN single point, 2 runs (4 atoms): 4 s (108 k-points) and 7 s (392 k-points) on 4 vCPUs (Intel Xeon 6975P-C).", "r²SCAN single point with band energies, 2 runs (4 atoms, 108 k-points): 7 s (bands at 68 k-points) and 7 s (bands at 9 k-points) on 4 vCPUs.", "r²SCAN+SOC single point with band energies, 2 runs (4 atoms, 108 k-points): 12 s (bands at 11 k-points) and 21 s (bands at 48 k-points) on 4 vCPUs (AMD EPYC).", "r²SCAN+SOC single point with band energies, 2 runs (4 atoms, 108 k-points): 11 s (bands at 85 k-points) and 17 s (bands at 152 k-points) on 16 vCPUs (AMD EPYC).", "BoltzTraP2, band interpolation and Boltzmann transport (4 atoms, 14 bands, 260 irreducible k-points): 28 s on 4 vCPUs (AMD EPYC).", "BoltzTraP2, band interpolation and search for valleys (4 atoms, 14 bands, 260 irreducible k-points): 24 s on 4 vCPUs (AMD EPYC).", "Together these used 15 vCPU-minutes."]}}